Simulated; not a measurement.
{"step": "CHNH* → HCN* + H*", "face": "D0₂₃-ZrAl₃(110)", "about": "Part of a network of reactions for the thermal atomic layer deposition of ZrAl3 on itself. The slab was cut from the crystal at rev-vdW-DF2's lattice (a = 4.007, c = 17.296 Å), and is 8.6 Å thick, with its lowest 57% of atoms held and Al outermost. In rev-vdW-DF2 it had the lowest surface energy of 26 endings of 5 low-index faces that aren't polar, each in its smallest cell, at chemical potentials midway between those of the film's equilibria with its two neighbouring solids. In rev-vdW-DF2's tests of this slab with Cl, CO and an adatom, a finer k-mesh than the energies' moved an energy of adsorption by up to 0.03 eV (1.9%), a wider cell (where the site was the same) by 0.01 eV (0.7%), and more held layers by 0.05 eV (3.6%), where the percentages are of those energies' mean size. The film is taken to be this form of the crystal, though it may grow in another, or be amorphous.", "method": "Plane-wave PAW DFT in our DFT code. rev-vdW-DF2 made the structures and vibrations, from starts that learned potentials proposed, and r²SCAN+rVV10, optB88-vdW and RPBE are single points on those structures. optB88-vdW is close kin to rev-vdW-DF2, so their agreement shows little, and RPBE has no dispersion, so it binds large fragments too weakly. A star marks what is adsorbed. Each fragment is alone in its cell on a clean face, where a film that grows is crowded and rough. Energies are electronic, with no zero-point energy unless they say so. The slab is Al66Zr18, with its lowest 48 atoms held, in a cell of 1.47 nm² by 22.5 Å, with a dipole correction. Its k-mesh is 2×2 shifted for structures and 3×3 shifted for energies, which are extrapolated from a Gaussian smearing of 0.2 eV. Each energy had a search for lower electronic states. rev-vdW-DF2's also tested for a magnet, and the other methods have spin only where it found one. Wavenumbers are with the slab held still, so by the reduced mass the stretch of a bond to one of its atoms is too low, by up to about half where that atom is much the lighter. Reactants and products are each at their lowest found, and apart, from runs that aren't among those timed here. Atoms count as bonded within 1.22 times the sum of their covalent radii plus 0.1 Å, and hollows of different stacking aren't told apart.", "search": "The learned potential PET-MAD began 18 scans and 40 guesses with the bonds half made, and refined the lowest, which it also tried at 24 other places. Another learned potential climbed from 32 copies of the lowest tops. DFT tried 3 of the lowest paths, and a lower one may exist. Moves between sites and conformers are taken to be faster than the step. One calculator jumped between all these structures, which is the likely cause of any warning on its trajectory's energy.", "known_errors": ["Against 15 barriers of small molecules on Ru, Rh, Ir and NiAl, derived from measurements (three are those of functionals that match molecular beams, one of them RPBE), the mean absolute error was 0.41 eV (46% of the mean size) in rev-vdW-DF2, 0.50 (55%) in r²SCAN+rVV10, 0.35 (39%) in optB88-vdW and 0.16 (18%) in RPBE. On average rev-vdW-DF2 put the 7 from the gas 0.56 eV (77%) too low, the 5 splittings on the surface 0.29 eV (31%) too low and the 3 recombinations 0.28 eV (22%) too high. In rev-vdW-DF2, 29 differences between them of over 0.2 eV (0.87 on average) were 58% off, and 86% had the right sign. So rev-vdW-DF2 missed our pass mark (0.2 eV and 25%, with differences under 50% off and 85% right in sign). RPBE met it. Trends between faces are barely tested. No measured case had a halogen, a precursor or a large ligand, or was on Mo or a silicide.", "A random 162 steps were searched again on PET-MAD alone, about three times as hard and from another seed. In rev-vdW-DF2 its top was over 0.1 eV lower (about 14% of a typical barrier) in 24, and that much higher in 11. Only 10 of the lower ones were converged saddles that lead to the products, and those were at most 0.5 eV lower.", "As a test of the program alone, VASP made r²SCAN+rVV10 single points on the same structures for 1099 steps of smaller fragments without spin. Its barriers differed from our DFT code's by a mean 0.004 eV (0.6% of their mean size), and by at most 0.03."], "outcome": "The top is a saddle that was converged on DFT's forces, with a negative curvature along its mode. DFT relaxations from its two sides gave the structures before and after it. Those could stop at 0.05 eV/Å, so either may be a shelf and no true minimum.", "top_above_the_reactants_eV": {"rev-vdW-DF2": 1.24, "r²SCAN+rVV10": 1.34, "optB88-vdW": 1.25, "RPBE": 1.28, "range": "0.10 eV, 8% of their mean size (0.10 eV without RPBE)"}, "reaction_energy_eV": {"rev-vdW-DF2": 0.13, "r²SCAN+rVV10": 0.21, "optB88-vdW": 0.1, "RPBE": 0.2, "range": "0.11 eV, 69% of their mean size (0.11 eV without RPBE)", "signs": "agree"}, "rates": {"about": "By transition-state theory, at kT/h over the highest in free energy of the top and the two sides, with no tunnelling, diffusion or count of equivalent paths. Where two fragments meet, a constant is per site, and is to be multiplied by both coverages. The adsorbate's atoms vibrate harmonically on a rigid slab, with imaginary modes and those under 50 cm⁻¹ raised to that, which understates the entropy of what is loosely bound.", "°C": [200, 300, 400], "forward": {"rev-vdW-DF2_zero_point_change_to_the_top_eV": -0.22, "rev-vdW-DF2_prefactor_over_the_top_at_300_°C_per_s": "1.2e+13", "log10_rate_constant_per_s": {"rev-vdW-DF2": [2.2, 4.2, 5.6], "r²SCAN+rVV10": [1.1, 3.3, 4.8], "optB88-vdW": [2.1, 4.1, 5.5], "RPBE": [1.7, 3.8, 5.2], "range": [1.1, 0.9, 0.8], "range_without_RPBE": [1.1, 0.9, 0.8]}}, "backward": {"rev-vdW-DF2_zero_point_change_to_the_top_eV": -0.03, "rev-vdW-DF2_prefactor_over_the_top_at_300_°C_per_s": "1.2e+13", "log10_rate_constant_per_s": {"rev-vdW-DF2": [1.5, 3.6, 5.0], "r²SCAN+rVV10": [1.3, 3.4, 4.8], "optB88-vdW": [1.0, 3.2, 4.7], "RPBE": [1.7, 3.7, 5.2], "range": [0.7, 0.5, 0.5], "range_without_RPBE": [0.5, 0.4, 0.3]}}}, "in_rev-vdW-DF2": {"apart": {"CHNH*": "C to 1 Al and 1 Zr; N to 1 Al and 1 Zr", "HCN*": "C to 2 Al and 1 Zr; N to 2 Al and 1 Zr", "H*": "H to 2 Al"}, "along_the_path": {"before": {"eV_against_the_top_on_the_structures_mesh": -1.22, "parting_N3–H4_Å": 1.03, "bonded": "C to 1 Al and 1 Zr; N to 1 Al and 1 Zr"}, "top": {"eV_against_the_top_on_the_structures_mesh": 0.0, "parting_N3–H4_Å": 1.62, "bonded": "C to 1 Al and 1 Zr; N to 1 Al and 1 Zr; H to 1 Al and 1 Zr"}, "after": {"eV_against_the_top_on_the_structures_mesh": -0.18, "parting_N3–H4_Å": 2.22, "bonded": "C to 1 Al and 1 Zr; N to 1 Al and 1 Zr; H to 2 Al and 1 Zr"}}, "at_the_top": {"bonds_to_the_slab_Å": {"C1–Al(s)": [2.0], "C1–Zr(s)": [2.57], "N3–Al(s)": [1.89], "N3–Zr(s)": [2.48], "H4–Al(s)": [1.88], "H4–Zr(s)": [2.12]}, "own_bonds_Å": {"C1–H2": 1.11, "C1–N3": 1.33}, "bader_charge_e": -2.26, "bader_charges_e": {"C1": -0.27, "H2": 0.01, "N3": -1.46, "H4": -0.54}, "work_function_eV": {"clean": 4.21, "with_it": 4.26}, "d_band_centre_of_the_bonded_atoms_when_clean_eV": 1.24, "largest_move_of_a_slab_atom_Å": 0.25, "wavenumbers_cm-1": "840i 226 275 382 444 527 669 731 1053 1168 1273 2851", "structure_Å": "C1 0.00 0.00 1.02; H2 0.24 -0.89 1.63; N3 0.91 0.97 0.92; H4 2.30 0.58 0.18; Zr(s) 0.97 -0.01 -1.35; Al(s) -1.73 0.44 0.13; Al(s) 0.41 2.60 0.10; Al(s) 3.62 -0.68 -0.29"}}, "run_times": ["a search for a fragment's poses with the learned potential PET-MAD (88 atoms): 241 s on 16 vCPUs (Intel Xeon).", "a search for a step's saddles with the learned potential PET-MAD (88 atoms): 1,073 s on 16 vCPUs (AMD EPYC).", "rev-vdW-DF2 search for a saddle and its ends in our DFT code, with the learned potential PET-MAD choosing the steps, 2 runs (88 atoms): 312 to 827 s each on 16 vCPUs (AMD EPYC, Intel Xeon).", "rev-vdW-DF2 relaxation of a slab in our DFT code (84 atoms): 34 s on 16 vCPUs (Intel Xeon).", "rev-vdW-DF2 single point on a slab in our DFT code, with a search for lower electronic states, 3 runs (84 to 88 atoms): 20 to 526 s each on 16 vCPUs (AMD EPYC, Intel Xeon).", "r²SCAN+rVV10 single point on a slab in our DFT code, with a search for lower electronic states, 2 runs (84 to 88 atoms): 74 to 147 s each on 16 vCPUs (AMD EPYC).", "optB88-vdW single point on a slab in our DFT code, with a search for lower electronic states, 2 runs (84 to 88 atoms): 41 to 95 s each on 16 vCPUs (AMD EPYC, Intel Xeon).", "RPBE single point on a slab in our DFT code, with a search for lower electronic states, 2 runs (84 to 88 atoms): 25 to 67 s each on 16 vCPUs (AMD EPYC, Intel Xeon).", "searches for saddles and their ends with a learned potential, and not DFT (88 atoms): 20 s on one shared H100.", "rev-vdW-DF2 force constants of an adsorbate by finite differences in our DFT code (88 atoms): 240 s on 16 vCPUs (AMD EPYC)."]}